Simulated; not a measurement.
{"formula": "SrPb2P2", "space_group": "R-3m", "property": "one free layer's structure and bands, and the energy to peel it off the crystal", "method": {"name": "r²SCAN+rVV10, with HSE06 for the gap that is marked so", "program": "dft", "known_error": "In our tests its exfoliation energies lay within the wide scatter of measurements for three crystals and 35% under the one measurement for a fourth, the gaps of 11 monolayers were on average a fifth narrower than tunnelling spectra give on a substrate (which itself narrows them), and the ionisation energies of three dichalcogenides were within 0.15 eV of the usual values on a substrate, so that with the narrow gaps their affinities came out 0.4 to 0.6 eV too large, while wide-gap BN's ionisation energy was 1.5 eV too small. Those tests were all without HSE06."}, "notes": ["Energies are for each Å² that the layer has in the crystal.", "The layer's other figures leave out spin–orbit coupling.", "The layer was relaxed with about 14 Å of vacuum between its images, keeping its symmetry, and wasn't tested for distortions or unstable vibrations. Its cell is converged to about 0.3% by its stress, with any steps made between relaxations in fixed cells.", "The space group and the ground state are the bulk crystal's, as are the sizes of the errors in the later notes, though their warnings about the method hold for the layer too.", "The remaining notes are on the crystal's structure and ground state.", "The ground state's two gaps alone don't show whether spin–orbit coupling has inverted the bands.", "Without spin–orbit coupling, the gap in r²SCAN+rVV10 of a compound of Pb, Bi or Po can be far wider than the real one, as it is in PbTe and Bi₂Te₃.", "With spin–orbit coupling a gap in r²SCAN+rVV10 is usually too narrow, unless the bands are inverted, so it needn't be nearer the real one than the gap without."], "caution": "Some of these results are doubtful; see the notes after them.", "structure": {"free_layer": {"layer_group_in_its_standard_setting": "p-3m1", "cell": {"a": 4.106, "b": 4.106, "gamma": 120.0}, "columns": ["element", "x", "y", "height_Å"], "atoms": [["Sr", 0.0, 0.0, 0.0], ["Pb", 0.3333, 0.6667, -3.349], ["Pb", 0.6667, 0.3333, 3.349], ["P", 0.6667, 0.3333, -1.917], ["P", 0.3333, 0.6667, 1.917]], "relaxed_in": "r²SCAN+rVV10"}, "bulk_crystal": {"cell": {"a": 4.175, "c": 28.167}, "sites": [["Sr", "3a", 0, 0, 0], ["Pb", "6c", 0, 0, 0.2166], ["P", "6c", 0, 0, 0.4006]], "relaxed_in": "r²SCAN+rVV10", "starting_structure": "a calculated one from the Alexandria database"}}, "values": {"exfoliation_energy_meV_per_Å2": 25.7, "exfoliation_energy_meV_per_atom": 78, "layer_band_gap_eV": 1.43, "layer_gap_is_direct": true, "layer_valence_top_at": "Γ", "layer_conduction_bottom_at": "Γ", "layer_band_gap_hse06_eV": 1.64, "layer_band_gap_with_spin_orbit_eV": 1.22, "layer_ionisation_energy_eV": 4.11, "layer_electron_affinity_eV": 2.68, "layer_magnetic_order": "none", "layer_thickness_between_outermost_nuclei_Å": 6.7, "layer_strain_when_freed_percent": -1.6, "layer_spacing_in_the_crystal_Å": 9.39, "shortest_contact_between_layers_Å": 3.71}, "ground_state": {"method": "r²SCAN+rVV10", "program": "dft", "energy_above_hull_meV_per_atom": 0, "magnetic_order": "none"}, "notes_on_the_results": {"notes": ["Where the edges lie is less sure than the gap, since other valleys may come close.", "In HSE06, by the DFT code, at the same positions and without spin–orbit coupling, the layer's gap is 1.64 eV, direct or nearly so. The crystal's gap in HSE06 is 0.41 eV.", "In the DFT code's r²SCAN+rVV10, the layer's gap is 1.22 eV with spin–orbit coupling and 1.43 eV without.", "The shortest contact between the crystal's layers is Pb–Pb, which may be partly a chemical bond, unlike those in the van der Waals crystals of our tests."]}, "run_times": {"this_property": ["r²SCAN+rVV10 single point, 8 runs (5 atoms): from 4 s (25 k-points, cell with vacuum) to 13 s (256 k-points) on 4 vCPUs (AMD EPYC), summing to 58 s.", "r²SCAN+rVV10 relaxation in a fixed cell, 3 runs (5 atoms, 64 k-points, cell with vacuum, 5 steps): 8 to 10 s each on 4 vCPUs (AMD EPYC), summing to 27 s.", "r²SCAN+rVV10 single point with band energies, 6 runs (5 atoms, 36 k-points, cell with vacuum): from 5 s (bands at 15 k-points) to 9 s (bands at 32 k-points) on 4 vCPUs (AMD EPYC), summing to 43 s.", "HSE06 single point with band energies, 3 runs (5 atoms): from 15 s (121 k-points, bands at 3 k-points) to 24 s (98 k-points, bands at 2 k-points, cell with vacuum) on 16 vCPUs (AMD EPYC), summing to 56 s.", "r²SCAN+rVV10+SOC single point with band energies (5 atoms, 25 k-points, bands at 8 k-points, cell with vacuum): 6 s on 4 vCPUs (AMD EPYC).", "r²SCAN+rVV10+SOC single point with band energies (5 atoms, 25 k-points, with a search for the band edges over many further k-points, cell with vacuum): 5 s on 16 vCPUs (AMD EPYC).", "Together these used 25 vCPU-minutes."]}}